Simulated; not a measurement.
{"formula": "Cs2VSe2S", "space_group": "C2/m", "property": "band gap", "method": {"name": "HSE06, without phonons or spin–orbit coupling, but for the values that name the coupling", "program": "dft", "known_error": "We have no test on such crystals, and in our tests on other compounds of early transition metals HSE06 was usually wider than the measured gap, mostly an edge of absorption, by 0.4 to 1.0 eV."}, "notes": ["HSE06's band edges were sought on its k-mesh, at points where the ground state's bands lie at or near their edges, and where its own levels pointed to a narrower gap. So a place that symmetry doesn't fix is usually taken from those bands, and is only rough.", "Coordinates of k are in the reciprocal axes of the conventional cell."], "structure": {"cell": {"a": 14.086, "b": 7.332, "c": 10.199, "beta": 126.34}, "sites": [["Cs", "4i", 0.0805, 0, 0.348], ["Cs", "4i", 0.2837, 0, 0.179], ["V", "4i", 0.4006, 0, 0.8431], ["Se", "4i", 0.2142, 0, 0.7743], ["Se", "4i", 0.3996, 0, 0.6193], ["S", "4g", 0, 0.2596, 0]], "relaxed_in": "r²SCAN+rVV10", "starting_structure": "a calculated one from the Open Quantum Materials Database"}, "values": {"band_gap_eV": 2.05, "gap_type": "indirect", "valence_top_at": "zone-boundary point k = (0.5, 0.5, −0.5)", "conduction_bottom_at": "Γ", "least_direct_gap_eV": 2.17, "least_direct_gap_at": "near k = (0, 0.43, 0)", "band_gap_with_spin_orbit_eV": 2.05}, "ground_state": {"method": "r²SCAN+rVV10", "program": "dft", "energy_above_hull_meV_per_atom": 9, "band_gap_eV": 0.91, "magnetic_order": "none"}, "notes_on_the_results": {"notes": ["Spin–orbit coupling doesn't change the gap in r²SCAN on this structure, and so is taken not to change HSE06's."]}, "run_times": {"this_property": ["HSE06 single point with band energies (12 atoms, 36 k-points, bands at 5 k-points): 29 s on 16 vCPUs (Intel Xeon).", "r²SCAN single point, 2 runs (12 atoms): 22 s (30 k-points) and 43 s (100 k-points) on 4 vCPUs (Intel Xeon).", "r²SCAN single point with band energies, 2 runs (12 atoms, 60 k-points): 10 s (bands at 58 k-points) and 14 s (bands at 107 k-points) on 16 vCPUs (Intel Xeon).", "r²SCAN+SOC single point with band energies (12 atoms, 36 k-points, with a search for the band edges over many further k-points): 25 s on 16 vCPUs (Intel Xeon).", "Together these used 25 vCPU-minutes.", "Of these, the runs added for a study of the band edges with spin–orbit coupling (methods run: r²SCAN, r²SCAN+SOC) used 17 vCPU-minutes.", "A calculation may also rest on runs that weren't added for it."]}}